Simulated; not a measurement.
{"formula": "Ag2Au3S3", "space_group": "C2", "property": "relaxed structure and formation energy", "method": {"name": "r²SCAN+rVV10", "program": "dft"}, "notes": ["A learned potential took the relaxation's first steps, and DFT finished it. No distortion of lower symmetry was looked for, except any that an order of spins or orbitals brings, so the crystal may be unstable against one.", "The values with spin–orbit coupling rest on a further run, with no atom moved. All the others leave it out.", "The hull is built from a list of measured and predicted phases of these elements, in the same method. Most of those were relaxed by a learned potential and then loosely by DFT, which in a few left the potential's cell as it was.", "In our tests the cohesive energies of 22 transition metals missed by 0.4 eV per atom on average, and a compound carries its elements' errors in proportion.", "The states at the Fermi level are averaged over about 0.1 eV.", "A label such as Au1 counts that element's sites, in the structure's order.", "The formation energy is relative to fcc Ag, fcc Au and orthorhombic S₈.", "Our list of phases has no other structure of this formula, so none was compared."], "caution": "Some of these results are doubtful; see the notes after them.", "values": {"formation_energy_eV_per_atom": 0.014, "energy_above_hull_meV_per_atom": 123, "cohesive_energy_eV_per_atom": 3.36, "band_gap_eV": 0.0, "states_at_fermi_level_per_eV_per_atom": 0.49, "unenhanced_sommerfeld_coefficient_mJ_per_K2_per_mol_of_atoms": 1.17, "density_g_per_cm3": 8.55, "volume_Å3_per_atom": 21.91, "magnetic_order": "none", "formation_energy_with_spin_orbit_eV_per_atom": 0.021, "band_gap_with_spin_orbit_eV": 0.0, "states_at_fermi_level_with_spin_orbit_per_eV_per_atom": 0.49, "dimensions_of_bonding": 3, "is_polar": true, "nearest_neighbours_Å": {"Au–S": 2.3, "Ag–S": 2.5}, "neighbours": {"Ag": "3 S (1 at 2.50, 1 at 2.51 and 1 at 2.52 Å) and 3 Au (1 at 2.76, 1 at 2.93 and 1 at 3.17 Å)", "Au1": "2 S at 2.30 Å (178° apart) and 2 Ag at 2.93 Å", "Au2": "2 S at 2.30 and 2.32 Å (154° apart), 2 Ag at 2.76 and 3.17 Å and 1 Au at 2.96 Å", "S1": "2 Au at 2.30 Å and 2 Ag at 2.52 Å", "S2": "2 Au at 2.30 and 2.32 Å and 2 Ag at 2.50 and 2.51 Å"}, "lowest_mixture_of_other_formulas": [{"formula": "AgAuS", "space_group": "Cc", "share_of_atoms": 0.75, "formation_energy_eV_per_atom": -0.116, "structure_is_from": "our own calculations"}, {"formula": "AuS", "space_group": "C2/m", "share_of_atoms": 0.25, "formation_energy_eV_per_atom": -0.089, "structure_is_from": "our own calculations"}], "energy_above_that_mixture_meV_per_atom": 123}, "structure": {"cell": {"a": 9.759, "b": 7.425, "c": 4.895, "beta": 81.28}, "sites": [["Ag", "4c", 0.1882, 0, 0.6306], ["Au", "2a", 0, 0.232, 0], ["Au", "4c", 0.1358, 0.7026, 0.1004], ["S", "2b", 0, 0.7986, 0.5], ["S", "4c", 0.1791, 0.227, 0.2565]], "relaxed_in": "r²SCAN+rVV10", "before_relaxation": {"source": "a calculated one from the Alexandria database", "space_group": "C2", "cell": {"a": 9.343, "b": 8.459, "c": 5.758, "beta": 91.47}, "sites": [["Ag", "4c", 0.1736, 0, 0.8046], ["Au", "2a", 0, 0.2468, 0], ["Au", "4c", 0.1352, 0.7799, 0.2161], ["S", "2b", 0, 0.8989, 0.5], ["S", "4c", 0.2383, 0.213, 0.1129]]}}, "notes_on_the_results": {"notes": ["The crystal's relaxation moved far from the starting structure.", "Through its 3 S, Ag shares corners with 3 Ag (Ag–S–Ag 107 to 108°). That count leaves out Au.", "No lower state came from starting with parallel or opposed spins."], "on_the_method": {"known_error": "On compounds with a large volume per atom in our tests, it missed measured formation enthalpies by 0.06 eV per atom and volumes by 1.7% on average. Its competing phases and elements may have used any of our builds. Put on one zero, their energies agreed within 0.13 meV per atom in nine of ten, but about one magnetic run in fifty ended in another state."}}, "run_times": {"relaxation_and_ground_state": ["The learned potential PET-MAD, first guess at the structure, which DFT may not use (8 atoms): 11 s on 4 vCPUs (AMD EPYC).", "r²SCAN+rVV10 single point, 4 runs (8 atoms): from 14 s (192 k-points, light settings) to 17 s (48 k-points, spin-polarised) on 4 vCPUs (AMD EPYC), summing to 61 s.", "r²SCAN+rVV10 single point, 9 runs: from 10 s (8 atoms, 192 k-points, spin-polarised, light settings) to 31 s (16 atoms, 100 k-points, spin-polarised, light settings) on 16 vCPUs (AMD EPYC), summing to 2.7 min.", "r²SCAN+rVV10 relaxation, 2 runs (8 atoms): 12 s (216 k-points, 2 steps) and 47 s (180 k-points, 17 steps) on 16 vCPUs (AMD EPYC).", "r²SCAN+rVV10 single point with band energies (8 atoms, 256 k-points, bands at 391 k-points): 21 s on 16 vCPUs (AMD EPYC).", "r²SCAN+rVV10 single point with density of states (8 atoms, 126 k-points, 1,008-point k-mesh for the density of states): 14 s on 16 vCPUs (AMD EPYC).", "r²SCAN+rVV10+SOC single point with density of states (8 atoms, 126 k-points, 1,008-point k-mesh for the density of states): 53 s on 16 vCPUs (AMD EPYC).", "Together these used 87 vCPU-minutes."]}}